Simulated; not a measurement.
{"fragment": "CNH2", "formula": "CH2N", "face": "PtSi(011)", "about": "Part of a network of reactions for the thermal atomic layer deposition of PtSi on itself. The slab was cut from the crystal at rev-vdW-DF2's lattice (a = 5.657, b = 3.626, c = 5.967 Å), and is 8.2 Å thick, with its lowest 50% of atoms held and Si outermost. In rev-vdW-DF2 it had the lowest surface energy of 37 endings of 9 low-index faces that aren't polar, each in its smallest cell, at chemical potentials midway between those of the film's equilibria with its two neighbouring solids. In rev-vdW-DF2's tests of this slab with Cl, CO and an adatom, a finer k-mesh than the energies' moved an energy of adsorption by up to 0.02 eV (1.4%), and more held layers by 0.11 eV (9.7%), where the percentages are of those energies' mean size.", "method": "Plane-wave PAW DFT. rev-vdW-DF2 made the structures and vibrations, from starts that learned potentials proposed, and r²SCAN+rVV10, optB88-vdW and RPBE are single points on those structures. optB88-vdW is close kin to rev-vdW-DF2, so their agreement shows little, and RPBE has no dispersion, so it binds large fragments too weakly. A star marks what is adsorbed. Each fragment is alone in its cell on a clean face, where a film that grows is crowded and rough. Energies are electronic, with no zero-point energy unless they say so. The slab is Pt48Si48, with its lowest 48 atoms held, in a cell of 1.58 nm² by 25 Å, with a dipole correction. Its k-mesh is 2×2 shifted for structures and 2×2 shifted for energies, which are extrapolated from a Gaussian smearing of 0.2 eV. Each energy had a search for lower electronic states. rev-vdW-DF2's also tested for a magnet, and the other methods have spin only where it found one. Free molecules and solids were relaxed in rev-vdW-DF2 too, in cells and meshes of their own, and each method has one cutoff for them and the slab. Atoms count as bonded within 1.22 times the sum of their covalent radii plus 0.1 Å, and hollows of different stacking aren't told apart. Wavenumbers are with the slab held still, so by the reduced mass the stretch of a bond to one of its atoms is too low, by up to about half where that atom is much the lighter.", "search": "The learned potential PET-MAD relaxed 40 starts, which were made by docking it at random sites. It then tried 16 changes to the lowest. Another learned potential relaxed 96 more starts. DFT relaxed 5 of the proposed structures.", "known_errors": ["Against 9 binding energies of H, O and small molecules on Ru, Rh and Ir, derived from measurements, the mean absolute error was 0.33 eV (29% of the mean size) in rev-vdW-DF2, 0.49 (43%) in r²SCAN+rVV10, 0.33 (29%) in optB88-vdW and 0.29 (25%) in RPBE. In rev-vdW-DF2, all of them were too strong. RPBE's error is mostly that of NH₃ and two alkanes, which it binds too weakly or not at all. In rev-vdW-DF2, 7 differences between them of over 0.2 eV (0.61 on average) were 25% off, and 100% had the right sign. So rev-vdW-DF2 missed our pass mark (0.2 eV and 25%, with differences under 50% off and 85% right in sign). Trends between faces are barely tested. No measured case had a halogen, a precursor or a large ligand, or was on Mo or a compound.", "A random 75 early fragments were searched again, about three times as hard and from another seed. In rev-vdW-DF2 that found a state over 0.1 eV lower (3% of a mean formation energy) in 6 of them, by at most 0.8 eV. The larger ones among them had had about 50 to 65 starts on PET-MAD, where later ones have 112."], "formation_energy_eV": {"reaction": "CH4(g) + NH3(g) → CNH2* + 2.5 H2(g)", "rev-vdW-DF2": 2.02, "r²SCAN+rVV10": 2.11, "optB88-vdW": 1.97, "RPBE": 2.56, "range": "0.59 eV, 27% of their mean size (0.14 eV without RPBE)", "signs": "agree"}, "in_rev-vdW-DF2": {"bonded": "C to 2 Si", "bonds_to_the_slab_Å": {"C1–Si(s)": [1.89, 1.92]}, "own_bonds_Å": {"C1–N2": 1.33, "N2–H3": 1.02, "N2–H4": 1.02}, "bader_charge_e": -1.0, "bader_charges_e": {"C1": -0.67, "N2": -1.14, "H3": 0.41, "H4": 0.41}, "work_function_eV": {"clean": 5.07, "with_it": 4.51}, "largest_move_of_a_slab_atom_Å": 0.92, "wavenumbers_cm-1": "64 179 390 420 495 512 574 1143 1365 1598 3391 3495", "poses_and_their_eV_above_it_on_the_structures_mesh": [["C to 2 Si", 0.0], ["C to 2 Si", 0.27], ["C to 2 Pt and 1 Si", 0.3]], "structure_Å": "C1 0.00 0.00 1.18; N2 -0.82 0.35 2.17; H3 -1.68 -0.17 2.35; H4 -0.74 1.26 2.62; Si(s) -0.14 -1.38 -0.10; Si(s) 1.53 0.84 0.37"}, "notes_on_the_results": {"doubts": ["It moves an atom of the slab by 0.92 Å, so it doesn't simply lie on the face as that was cut."]}, "run_times": ["a search for a fragment's poses with the learned potential PET-MAD (100 atoms): 154 s on 16 vCPUs (AMD EPYC).", "relaxations with a learned potential, and not DFT (100 atoms): 15 s on one shared H100.", "rev-vdW-DF2 relaxation of a slab, 6 runs (96 to 100 atoms): 43 to 394 s each on 16 vCPUs (AMD EPYC, Intel Xeon).", "rev-vdW-DF2 single point on a slab, with a search for lower electronic states, 3 runs (96 to 100 atoms): 25 to 295 s each on 16 vCPUs (AMD EPYC).", "r²SCAN+rVV10 single point on a slab, with a search for lower electronic states, 2 runs (96 to 100 atoms): 137 to 147 s each on 16 vCPUs (AMD EPYC).", "optB88-vdW single point on a slab, with a search for lower electronic states, 2 runs (96 to 100 atoms): 42 to 111 s each on 16 vCPUs (AMD EPYC, Intel Xeon).", "RPBE single point on a slab, with a search for lower electronic states, 2 runs (96 to 100 atoms): 25 to 63 s each on 16 vCPUs (AMD EPYC, Intel Xeon).", "rev-vdW-DF2 force constants of an adsorbate by finite differences in the DFT code (100 atoms): 721 s on 16 vCPUs (Intel Xeon)."]}